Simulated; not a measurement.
{"formula": "HgBeS2", "space_group": "I-42d", "property": "quasiparticle band gap", "method": {"name": "G₀W₀ from r²SCAN, without phonons or spin–orbit coupling, but for the values that name the coupling", "program": "dft", "known_error": "In our tests on 16 semiconductors with heavy atoms, none an oxide, G₀W₀ from r²SCAN missed the measured band gap by 0.2 eV on average without spin–orbit coupling, and by 0.13 with it."}, "notes": ["For the gap with spin–orbit coupling, each band edge is moved as the coupling moves it in r²SCAN.", "Excitons absorb light below this gap: by some tens of meV in a covalent semiconductor, by up to several tenths of an eV in an oxide, and by 1 to 4 eV where molecular ions or separate groups, such as NO₂⁻ or VO₄³⁻, hold them.", "The DFT code gives the quasiparticle levels, and our own scripts extrapolate them in plane waves and k-points and interpolate them onto a denser mesh of k-points."], "values": {"band_gap_eV": 2.79, "gap_type": "direct", "valence_top_at": "Γ", "conduction_bottom_at": "Γ", "least_direct_gap_eV": 2.79, "numerical_error_eV": 0.08, "quasiparticle_weight_at_valence_top": 0.77, "quasiparticle_weight_at_conduction_bottom": 0.79, "gap_between_the_same_states_in_r²SCAN_eV": 1.89, "gap_between_the_same_states_with_bare_exchange_eV": 8.3, "band_gap_with_spin_orbit_eV": 2.78, "least_direct_gap_with_spin_orbit_eV": 2.78}, "structure": {"cell": {"a": 5.481, "c": 10.228}, "sites": [["Hg", "4a", 0, 0, 0], ["Be", "4b", 0, 0, 0.5], ["S", "8d", 0.3182, 0.25, 0.125]], "relaxed_in": "r²SCAN", "starting_structure": "a calculated one from the Alexandria database"}, "ground_state": {"method": "r²SCAN", "program": "dft", "energy_above_hull_meV_per_atom": 45, "band_gap_eV": 1.89, "band_gap_with_spin_orbit_eV": 1.88, "magnetic_order": "none"}, "notes_on_the_results": {"notes": ["On 32 k-points, with the screening and the empty bands cut off at 100 eV, G₀W₀'s gap is an unconverged 2.61 eV. Extrapolating the mesh, from 16 and 32 points, changes that by +0.07 eV. Extrapolating the basis, by runs with harder PAW files and cutoffs of up to 260 eV on a coarser mesh, and by a remainder that is fitted to higher cutoffs in small cells, changes it by +0.11 eV. The numerical error is about ±0.08 eV, mostly from the k-mesh.", "Spin–orbit coupling changes r²SCAN's gap by under 0.02 eV."]}, "run_times": {"this_property": ["G₀W₀@r²SCAN quasiparticle energies with their ground state, 6 runs (8 atoms): from 8 s (16 k-points, 383 bands, 100 eV screening cutoff) to 24 s (32 k-points, 383 bands, 100 eV screening cutoff) on 4 vCPUs (AMD EPYC), summing to 83 s.", "r²SCAN single point with band energies (8 atoms, 75 k-points, bands at 6 k-points): 4 s on 4 vCPUs (Intel Xeon 6975P-C).", "r²SCAN+SOC single point with band energies (8 atoms, 75 k-points, with a search for the band edges over many further k-points): 7 s on 16 vCPUs (AMD EPYC).", "Together these used 7.7 vCPU-minutes."]}}